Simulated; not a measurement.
{"formula": "Ag2ZnGa", "space_group": "Imm2", "property": "Bader charges", "method": {"name": "r²SCAN, with Bader's analysis of the density", "program": "our DFT code", "known_error": "In our tests on over 100 crystals, our DFT code's and VASP's mean charges of an element differed by 0.01 e in the median, and by about 0.3 e at most, in perchlorates, where our DFT code's match a calculation with all the electrons."}, "notes": ["A Bader charge is not an oxidation state: in a salt it's usually smaller, and in an alloy it also counts how the atoms share the space.", "Our own script averages the atoms' charges, and gives any maximum of the density on a bond between two like atoms of a non-metal or metalloid to those atoms.", "Electrons between the atoms, as in an electride, count as an atom's unless the density has a maximum there."], "caution": "The crystal's structure or ground state is in some doubt; see the notes after the results.", "structure": {"cell": {"a": 2.933, "b": 8.765, "c": 5.055}, "sites": [["Ag", "4d", 0, 0.2528, 0], ["Zn", "2a", 0, 0, 0.3295], ["Ga", "2b", 0, 0.5, 0.3344]], "relaxed_in": "r²SCAN", "starting_structure": "a calculated one from the Alexandria database"}, "values": {"mean_charges_e": {"Ag": -0.19, "Zn": 0.23, "Ga": 0.15}, "mean_basin_volumes_Å3": {"Ag": 17.5, "Zn": 14.1, "Ga": 15.8}}, "ground_state": {"method": "r²SCAN", "program": "our DFT code", "energy_above_hull_meV_per_atom": 30, "magnetic_order": "none"}, "notes_on_the_results": {"notes": ["The remaining notes are on the crystal's structure and ground state.", "The crystal's relaxation began in space group C2 with 4 atoms in the primitive cell, and ended within 0.03 Å of the higher symmetry of space group Imm2.", "Learned potentials relaxed some other structures of this formula and put them higher, and DFT didn't calculate them, so one may still be lower."]}, "run_times": {"this_property": ["Our DFT code, r²SCAN single point with Bader charges (4 atoms, 3,645 k-points): 52 s on 4 vCPUs (AMD EPYC)."]}}